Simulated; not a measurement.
{"formula": "Mn4SiO4(TeO3)Cl2", "space_group": "P2_1/m", "property": "infrared spectrum", "method": {"name": "r²SCAN+U+rVV10 (U = 1.7 eV on Mn), from the harmonic vibrations at Γ and the Born charges, with those charges from Berry phases, and with the electronic permittivity in HSE06", "program": "dft", "known_error": "In our tests of r²SCAN on 200 measured infrared and Raman lines of 41 crystals, half of the frequencies were within 1.6% and nine in ten within 7%, soft ones worst, but no intensity was compared with a measurement; none of those tests was on a magnet."}, "notes": ["In our tests HSE06's electronic permittivity was 5% below the measured one in MnO, and 7 to 25% below PBEsol+U's in four oxides.", "By symmetry, the optical modes are 27Ag + 18Bg, seen in Raman spectra alone; and 17Au + 25Bu, seen in infrared spectra alone.", "Only a few kinds of bond are examined in naming a mode's motion, so it may also stretch others.", "The magnetic order has less symmetry than the atoms, and the modes are averaged over its domains, so any splitting that it causes is left out.", "The lines are at their harmonic, transverse frequencies. Stability away from Γ wasn't calculated. Intensities are areas, averaged over directions and for a mole of the formula as it's written. A relative one has the largest as 100, and is null where symmetry forbids the line. Brackets give the direction of the field that is absorbed. Only the main shares of the kinetic energy are given.", "The values leave out spin–orbit coupling.", "The remaining notes are on the crystal's structure and ground state.", "In our tests on oxides of divalent Mn or Ni, the gap in r²SCAN with a U was mostly too narrow, by up to 1.8 eV.", "r²SCAN+U+rVV10 can choose the wrong magnetic order, or give one to a crystal that really has none."], "caution": "Some of these results are doubtful; see the notes after them.", "structure": {"cell": {"a": 5.489, "b": 6.384, "c": 12.568, "beta": 94.25}, "sites": [["Mn", "2e", 0.0122, 0.25, 0.3313], ["Mn", "2e", 0.1446, 0.25, 0.8321], ["Mn", "4f", 0.3627, 0.0066, 0.1426], ["Si", "2e", 0.8456, 0.25, 0.0614], ["O", "2e", 0.1277, 0.25, 0.1121], ["O", "2e", 0.4844, 0.25, 0.7526], ["O", "2e", 0.8364, 0.25, 0.9302], ["O", "4f", 0.1065, 0.5446, 0.2807], ["O", "4f", 0.2895, 0.5357, 0.9036], ["Te", "2e", 0.7036, 0.25, 0.6414], ["Cl", "2e", 0.1478, 0.25, 0.5175], ["Cl", "2e", 0.5711, 0.25, 0.3254]], "relaxed_in": "r²SCAN+U+rVV10 (U = 1.7 eV on Mn)", "starting_structure": "a measured one from the Crystallography Open Database"}, "values": {"infrared_active_lines": 42, "strongest_line_cm-1": 940, "its_intensity_km_per_mol": 1067, "total_intensity_km_per_mol": 8368, "highest_polar_longitudinal_frequency_cm-1": 983, "lines": [{"frequency_cm-1": 39, "symmetry": "Au (∥ b)", "relative_intensity": 4, "raman_active": false, "kinetic_energy": "Cl 91%"}, {"frequency_cm-1": 43, "symmetry": "Bg", "relative_intensity": null, "raman_active": true, "kinetic_energy": "Te 50%, Mn 32%"}, {"frequency_cm-1": 56, "symmetry": "Ag", "relative_intensity": null, "raman_active": true, "kinetic_energy": "Te 39%, Mn 31%, O 17%"}, {"frequency_cm-1": 73, "symmetry": "Bg", "relative_intensity": null, "raman_active": true, "kinetic_energy": "Mn 62%, O 21%, Cl 16%"}, {"frequency_cm-1": 74, "symmetry": "Au (∥ b)", "relative_intensity": 0, "raman_active": false, "kinetic_energy": "Mn 59%, Te 25%"}, {"frequency_cm-1": 76, "symmetry": "Bu (⊥ b)", "relative_intensity": 1, "raman_active": false, "kinetic_energy": "Mn 47%, Cl 23%"}, {"frequency_cm-1": 84, "symmetry": "Ag", "relative_intensity": null, "raman_active": true, "kinetic_energy": "Cl 40%, Mn 35%, O 15%"}, {"frequency_cm-1": 92, "symmetry": "Ag", "relative_intensity": null, "raman_active": true, "kinetic_energy": "Mn 56%, Cl 20%, Te 18%"}, {"frequency_cm-1": 94, "symmetry": "Bu (⊥ b)", "relative_intensity": 0, "raman_active": false, "kinetic_energy": "Mn 54%, O 17%, Cl 16%"}, {"frequency_cm-1": 101, "symmetry": "Ag", "relative_intensity": null, "raman_active": true, "kinetic_energy": "Mn 40%, O 30%, Cl 17%"}, {"frequency_cm-1": 102, "symmetry": "Bu (⊥ b)", "relative_intensity": 13, "raman_active": false, "kinetic_energy": "Cl 53%, Mn 27%"}, {"frequency_cm-1": 103, "symmetry": "Au (∥ b)", "relative_intensity": 8, "raman_active": false, "kinetic_energy": "Cl 73%"}, {"frequency_cm-1": 107, "symmetry": "Bg", "relative_intensity": null, "raman_active": true, "kinetic_energy": "Cl 60%, Mn 21%"}, {"frequency_cm-1": 107, "symmetry": "Ag", "relative_intensity": null, "raman_active": true, "kinetic_energy": "Cl 49%, Mn 30%, Te 17%"}, {"frequency_cm-1": 118, "symmetry": "Bg", "relative_intensity": null, "raman_active": true, "kinetic_energy": "Cl 60%, Mn 24%"}, {"frequency_cm-1": 121, "symmetry": "Bu (⊥ b)", "relative_intensity": 4, "raman_active": false, "kinetic_energy": "Mn 53%, Cl 36%"}, {"frequency_cm-1": 123, "symmetry": "Au (∥ b)", "relative_intensity": 0, "raman_active": false, "kinetic_energy": "Mn 64%, O 18%"}, {"frequency_cm-1": 124, "symmetry": "Bg", "relative_intensity": null, "raman_active": true, "kinetic_energy": "Cl 47%, Mn 33%"}, {"frequency_cm-1": 125, "symmetry": "Ag", "relative_intensity": null, "raman_active": true, "kinetic_energy": "Mn 78%"}, {"frequency_cm-1": 132, "symmetry": "Bu (⊥ b)", "relative_intensity": 0, "raman_active": false, "kinetic_energy": "Mn 62%, Te 22%"}, {"frequency_cm-1": 133, "symmetry": "Ag", "relative_intensity": null, "raman_active": true, "kinetic_energy": "Mn 37%, Cl 34%, Te 20%"}, {"frequency_cm-1": 139, "symmetry": "Bu (⊥ b)", "relative_intensity": 15, "raman_active": false, "kinetic_energy": "Cl 78%"}, {"frequency_cm-1": 148, "symmetry": "Au (∥ b)", "relative_intensity": 0, "raman_active": false, "kinetic_energy": "Mn 84%"}, {"frequency_cm-1": 149, "symmetry": "Ag", "relative_intensity": null, "raman_active": true, "kinetic_energy": "Cl 69%"}, {"frequency_cm-1": 151, "symmetry": "Bg", "relative_intensity": null, "raman_active": true, "kinetic_energy": "Mn 83%"}, {"frequency_cm-1": 181, "symmetry": "Au (∥ b)", "relative_intensity": 2, "raman_active": false, "kinetic_energy": "Mn 60%, O 37%"}, {"frequency_cm-1": 182, "symmetry": "Ag", "relative_intensity": null, "raman_active": true, "kinetic_energy": "Mn 47%, O 31%, Si 18%"}, {"frequency_cm-1": 184, "symmetry": "Bu (⊥ b)", "relative_intensity": 2, "raman_active": false, "kinetic_energy": "Te 40%, O 27%, Mn 21%"}, {"frequency_cm-1": 192, "symmetry": "Au (∥ b)", "relative_intensity": 0, "raman_active": false, "kinetic_energy": "O 46%, Mn 40%"}, {"frequency_cm-1": 192, "symmetry": "Bg", "relative_intensity": null, "raman_active": true, "kinetic_energy": "Mn 56%, O 29%"}, {"frequency_cm-1": 195, "symmetry": "Bg", "relative_intensity": null, "raman_active": true, "kinetic_energy": "Mn 65%, O 28%"}, {"frequency_cm-1": 198, "symmetry": "Ag", "relative_intensity": null, "raman_active": true, "kinetic_energy": "Mn 56%, O 23%"}, {"frequency_cm-1": 203, "symmetry": "Bu (⊥ b)", "relative_intensity": 20, "raman_active": false, "kinetic_energy": "O 55%, Mn 28%"}, {"frequency_cm-1": 208, "symmetry": "Au (∥ b)", "relative_intensity": 0, "raman_active": false, "kinetic_energy": "Mn 47%, O 43%"}, {"frequency_cm-1": 209, "symmetry": "Ag", "relative_intensity": null, "raman_active": true, "kinetic_energy": "O 57%, Mn 37%"}, {"frequency_cm-1": 215, "symmetry": "Bg", "relative_intensity": null, "raman_active": true, "kinetic_energy": "O 66%, Mn 27%"}, {"frequency_cm-1": 216, "symmetry": "Bu (⊥ b)", "relative_intensity": 32, "raman_active": false, "kinetic_energy": "Mn 53%, O 24%"}, {"frequency_cm-1": 231, "symmetry": "Ag", "relative_intensity": null, "raman_active": true, "kinetic_energy": "Mn 54%, O 21%"}, {"frequency_cm-1": 233, "symmetry": "Bu (⊥ b)", "relative_intensity": 23, "raman_active": false, "kinetic_energy": "Mn 46%, Cl 27%, O 26%"}, {"frequency_cm-1": 238, "symmetry": "Ag", "relative_intensity": null, "raman_active": true, "kinetic_energy": "Cl 61%, Mn 23%"}, {"frequency_cm-1": 241, "symmetry": "Au (∥ b)", "relative_intensity": 0, "raman_active": false, "kinetic_energy": "O 76%, Mn 21%"}, {"frequency_cm-1": 246, "symmetry": "Bg", "relative_intensity": null, "raman_active": true, "kinetic_energy": "O 65%, Mn 29%"}, {"frequency_cm-1": 246, "symmetry": "Bu (⊥ b)", "relative_intensity": 17, "raman_active": false, "kinetic_energy": "Mn 42%, Cl 35%, O 17%"}, {"frequency_cm-1": 256, "symmetry": "Ag", "relative_intensity": null, "raman_active": true, "kinetic_energy": "Cl 56%, Mn 23%, O 19%"}, {"frequency_cm-1": 260, "symmetry": "Bu (⊥ b)", "relative_intensity": 0, "raman_active": false, "kinetic_energy": "Mn 74%, O 16%"}, {"frequency_cm-1": 271, "symmetry": "Ag", "relative_intensity": null, "raman_active": true, "kinetic_energy": "O 48%, Mn 33%"}, {"frequency_cm-1": 281, "symmetry": "Bu (⊥ b)", "relative_intensity": 4, "raman_active": false, "kinetic_energy": "O 65%, Cl 20%"}, {"frequency_cm-1": 282, "symmetry": "Au (∥ b)", "relative_intensity": 27, "raman_active": false, "kinetic_energy": "O 57%, Mn 28%"}, {"frequency_cm-1": 285, "symmetry": "Ag", "relative_intensity": null, "raman_active": true, "kinetic_energy": "Mn 45%, O 41%"}, {"frequency_cm-1": 291, "symmetry": "Bg", "relative_intensity": null, "raman_active": true, "kinetic_energy": "O 62%, Mn 20%, Si 18%"}, {"frequency_cm-1": 296, "symmetry": "Bu (⊥ b)", "relative_intensity": 0, "raman_active": false, "kinetic_energy": "Cl 37%, Mn 35%, O 18%"}, {"frequency_cm-1": 325, "symmetry": "Bg", "relative_intensity": null, "raman_active": true, "kinetic_energy": "O 80%, Mn 18%"}, {"frequency_cm-1": 326, "symmetry": "Au (∥ b)", "relative_intensity": 36, "raman_active": false, "kinetic_energy": "O 79%, Mn 18%"}, {"frequency_cm-1": 336, "symmetry": "Bu (⊥ b)", "relative_intensity": 28, "raman_active": false, "kinetic_energy": "O 52%, Mn 37%"}, {"frequency_cm-1": 345, "symmetry": "Ag", "relative_intensity": null, "raman_active": true, "kinetic_energy": "O 63%, Mn 23%"}, {"frequency_cm-1": 381, "symmetry": "Bu (⊥ b)", "relative_intensity": 21, "raman_active": false, "kinetic_energy": "O 88%"}, {"frequency_cm-1": 381, "symmetry": "Bg", "relative_intensity": null, "raman_active": true, "kinetic_energy": "O 87%"}, {"frequency_cm-1": 385, "symmetry": "Au (∥ b)", "relative_intensity": 1, "raman_active": false, "kinetic_energy": "O 84%"}, {"frequency_cm-1": 391, "symmetry": "Au (∥ b)", "relative_intensity": 5, "raman_active": false, "kinetic_energy": "O 88%", "motion": "turns SiO₄ groups"}, {"frequency_cm-1": 394, "symmetry": "Ag", "relative_intensity": null, "raman_active": true, "kinetic_energy": "O 86%"}, {"frequency_cm-1": 409, "symmetry": "Ag", "relative_intensity": null, "raman_active": true, "kinetic_energy": "O 73%, Mn 20%", "motion": "bends SiO₄ groups"}, {"frequency_cm-1": 414, "symmetry": "Bg", "relative_intensity": null, "raman_active": true, "kinetic_energy": "O 89%"}, {"frequency_cm-1": 440, "symmetry": "Bg", "relative_intensity": null, "raman_active": true, "kinetic_energy": "O 87%", "motion": "bends SiO₄ groups"}, {"frequency_cm-1": 448, "symmetry": "Bu (⊥ b)", "relative_intensity": 27, "raman_active": false, "kinetic_energy": "O 87%"}, {"frequency_cm-1": 458, "symmetry": "Bu (⊥ b)", "relative_intensity": 15, "raman_active": false, "kinetic_energy": "O 72%, Si 24%", "motion": "bends SiO₄ groups"}, {"frequency_cm-1": 468, "symmetry": "Ag", "relative_intensity": null, "raman_active": true, "kinetic_energy": "O 87%"}, {"frequency_cm-1": 470, "symmetry": "Bu (⊥ b)", "relative_intensity": 0, "raman_active": false, "kinetic_energy": "O 86%", "motion": "bends SiO₄ groups"}, {"frequency_cm-1": 480, "symmetry": "Au (∥ b)", "relative_intensity": 0, "raman_active": false, "kinetic_energy": "O 91%", "motion": "bends SiO₄ groups"}, {"frequency_cm-1": 481, "symmetry": "Ag", "relative_intensity": null, "raman_active": true, "kinetic_energy": "O 64%, Si 31%", "motion": "bends SiO₄ groups"}, {"frequency_cm-1": 518, "symmetry": "Bu (⊥ b)", "relative_intensity": 15, "raman_active": false, "kinetic_energy": "O 67%, Si 29%", "motion": "bends SiO₄ groups"}, {"frequency_cm-1": 541, "symmetry": "Ag", "relative_intensity": null, "raman_active": true, "kinetic_energy": "O 77%, Si 21%", "motion": "bends SiO₄ groups"}, {"frequency_cm-1": 547, "symmetry": "Au (∥ b)", "relative_intensity": 45, "raman_active": false, "kinetic_energy": "O 76%, Si 17%", "motion": "bends SiO₄ groups"}, {"frequency_cm-1": 588, "symmetry": "Bg", "relative_intensity": null, "raman_active": true, "kinetic_energy": "O 82%", "motion": "bends SiO₄ groups"}, {"frequency_cm-1": 635, "symmetry": "Bu (⊥ b)", "relative_intensity": 84, "raman_active": false, "kinetic_energy": "O 92%", "motion": "stretches Te–O"}, {"frequency_cm-1": 645, "symmetry": "Ag", "relative_intensity": null, "raman_active": true, "kinetic_energy": "O 92%", "motion": "stretches Te–O"}, {"frequency_cm-1": 658, "symmetry": "Au (∥ b)", "relative_intensity": 55, "raman_active": false, "kinetic_energy": "O 92%", "motion": "stretches Te–O"}, {"frequency_cm-1": 659, "symmetry": "Bg", "relative_intensity": null, "raman_active": true, "kinetic_energy": "O 92%", "motion": "stretches Te–O"}, {"frequency_cm-1": 742, "symmetry": "Ag", "relative_intensity": null, "raman_active": true, "kinetic_energy": "O 95%", "motion": "stretches Te–O"}, {"frequency_cm-1": 743, "symmetry": "Bu (⊥ b)", "relative_intensity": 11, "raman_active": false, "kinetic_energy": "O 95%", "motion": "stretches Te–O"}, {"frequency_cm-1": 857, "symmetry": "Bu (⊥ b)", "relative_intensity": 3, "raman_active": false, "kinetic_energy": "O 97%", "motion": "stretches Si–O symmetrically"}, {"frequency_cm-1": 858, "symmetry": "Ag", "relative_intensity": null, "raman_active": true, "kinetic_energy": "O 80%, Si 20%", "motion": "stretches Si–O"}, {"frequency_cm-1": 873, "symmetry": "Ag", "relative_intensity": null, "raman_active": true, "kinetic_energy": "O 78%, Si 22%", "motion": "stretches Si–O"}, {"frequency_cm-1": 901, "symmetry": "Bu (⊥ b)", "relative_intensity": 83, "raman_active": false, "kinetic_energy": "O 60%, Si 40%", "motion": "stretches Si–O antisymmetrically"}, {"frequency_cm-1": 904, "symmetry": "Au (∥ b)", "relative_intensity": 77, "raman_active": false, "kinetic_energy": "O 59%, Si 41%", "motion": "stretches Si–O antisymmetrically"}, {"frequency_cm-1": 907, "symmetry": "Ag", "relative_intensity": null, "raman_active": true, "kinetic_energy": "O 61%, Si 39%", "motion": "stretches Si–O antisymmetrically"}, {"frequency_cm-1": 917, "symmetry": "Bg", "relative_intensity": null, "raman_active": true, "kinetic_energy": "O 56%, Si 44%", "motion": "stretches Si–O antisymmetrically"}, {"frequency_cm-1": 940, "symmetry": "Bu (⊥ b)", "relative_intensity": 100, "raman_active": false, "kinetic_energy": "O 61%, Si 39%", "motion": "stretches Si–O antisymmetrically"}]}, "ground_state": {"method": "r²SCAN+U+rVV10", "program": "dft", "energy_above_hull_meV_per_atom": 0, "magnetic_order": "antiferromagnetic"}, "notes_on_the_results": {"notes": ["The second strongest line, at 635 cm⁻¹, is 84% as strong as the strongest, so a small error could make them change places.", "The Born charges, as means over directions and each element's atoms, are 2.37 for Mn, 3.43 for Si, −1.94 for O, 3.36 for Te and −1.36 for Cl. A line's dipole needn't follow from the mean Born charges, since their principal values run from −2.93 to −1.17 for O, from 2.43 to 4.40 for Te and from −1.94 to −0.84 for Cl.", "The remaining notes are on the crystal's structure and ground state.", "In its magnetic order, a distortion shifts atoms by up to 0.01 Å, which is averaged out in the structure that is given."]}, "run_times": {"this_property": ["r²SCAN+U+rVV10 finite-difference Γ-point phonons with their ground state (60 atoms, 20 k-points, spin-polarised): 63 min on 16 vCPUs (AMD EPYC).", "r²SCAN+U+rVV10 single point with Berry-phase polarisation, 91 runs (60 atoms, 36 k-points, spin-polarised): 48 s to 2.5 min each on 16 vCPUs, summing to 2.9 h.", "HSE06 single point (60 atoms, 8 k-points, spin-polarised): 2.5 min on 16 vCPUs (AMD EPYC).", "HSE06 DFPT permittivity and Born charges with their ground state (60 atoms, 8 k-points, further k-points of its own for the field's response, spin-polarised): 43 min on 32 vCPUs (AMD EPYC).", "Together these used 87 vCPU-hours."]}}